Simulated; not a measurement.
{"film": "amorphous InGaZnO₄ (cooled at 3 K/ps)", "defect": "one added H", "method": "Plane-wave PAW DFT in VASP 6.6.1, with the potentials In_d, Ga_d_GW, Zn, O and H, at 450 eV, in a periodic amorphous cell of about 72 metal atoms, made self-consistent at the one k-point (¼, ¼, ¼). Each run begins with a rough one in PBEsol, which in a charged cell gives a BRMIX warning, as it starts from neutral atoms. Every run is a single point at a structure that r²SCAN relaxed in our DFT code, in a cell that a learned potential had quenched. A defect's structure is a minimum from a search about one site. It needn't be the lowest there, nor its charge the stable one. The cell has one defect for about 100 O, and a uniform background cancels any charge. Its O are matched to the perfect film's by the least movement, which also names any vacant site, and a distance from the defect is from the nearest of that site and its H. The O K edge is the absorption of X-rays by one O's 1s electron, in the dipole approximation, as the mean of three polarisations. The cell is made self-consistent, without spin, with a whole 1s electron or half of one taken from that O and from the cell, in the meta-GGA r²SCAN or LAK. With that density held, the empty levels are found at four special k-points. A line's energy is its level, plus the cost in total energy of the whole hole in the same functional, plus one constant for each method, which puts crystalline ZnO's highest peak at 537.6 eV, the median of seven published spectra, which span 1.1 eV. Lines are Gaussians, 1 eV wide at half height, and there are no vibrations or excitations of a second electron. Everything is for 528 to 548 eV. The edge is where the cross-section first reaches 0.25 Mb, the mean energy is weighted by it, and a peak is a maximum that stands out by 3% of the highest. An initial-state shift is the depth of r²SCAN's 1s level with no hole, less the mean in the perfect cell. For that, the levels of the half of the atoms that lie furthest from the defect are aligned with the perfect cell's. The O is the hydroxyl's, or at a vacancy the one within 4 Å whose level the vacancy changes most, up or down. It's compared with the O at the same site of the perfect film. A film's spectrum would be the mean over all its O. The initial-state shifts aren't corrected for the charged defect's periodic images or background. In, Ga and Zn count as bonded to O within 2.65, 2.35 and 2.5 Å, and to H within 2.45, 2.2 and 2.25, and H to O within 1.3.", "film's_making": "The film is modelled by 8 cubic, periodic and stoichiometric cells of 168 atoms, with no surface and no hydrogen of their own. A learned potential cooled each from a melt, at 3 K/ps from 1,900 to 700 K, at no pressure. r²SCAN relaxed the cells to zero pressure, though a cube keeps a shear stress of about 1 GPa, and aged them: it put a vacancy (neutral, and +2) or a proton at each O, or a hydride beside each metal atom, relaxed, undid that and relaxed again, and kept any form that was over 0.04 eV lower with no O–O or metal–metal bond. A wider search can still find lower ones. A sputtered or ALD film isn't made so, and its structure may differ.", "known_errors": "At three sites in r²SCAN with a whole hole, a 3×3×3 mesh in place of the four k-points changed the cross-section by 1% on average, and moved the edge and peaks by at most 0.1 eV, though a faint peak can come or go. No larger cell was tried, and no second code has repeated a spectrum.", "lab_check": "Six measured peaks of crystalline β-Ga₂O₃, In₂O₃ and Mg(OH)₂ were compared with our nearest ones. On the scale that we had fixed beforehand, from the highest peaks of ZnO and MgO, r²SCAN's with a whole hole were 1.0 eV off on average, or 30% of the peaks' spacing, which misses our bar of 15%. That matched different peaks of MgO, so after seeing the spectra we set the scale here on ZnO alone. On it the miss is 0.5 eV (15%) with a whole hole in either functional, which is no fresh test. Half a hole does as well on the oxides, but gives no separate first peak in the hydroxide. The heights weren't checked, and we found no measured spectrum of a film like these or of a defect.", "series": "O K edges: added H atoms in amorphous InGaZnO₄ (cooled at 3 K/ps)", "cell": {"name": "cell 3, site 111", "atoms_with_no_defect": "In24 Ga24 Zn24 O96", "side_Å": 12.85, "film's_density_g/cm³": 5.88}, "charge": "+1", "hydrogen_is": "a hydroxyl", "atoms_within_4_Å_of_the_defect_or_described_below,_by_their_numbers_in_this_cell,_xyz_in_Å": "H 168: 0.00 0.00 0.00; O 124: 0.68 0.72 0.00; O 144: -0.96 -1.39 -0.42; Zn 48: 2.00 -0.15 -1.25; Zn 51: -0.35 -2.19 1.21; In 10: -0.79 2.38 -0.72; O 76: -0.96 1.07 -2.44; Ga 44: 1.34 2.05 1.58; In 17: -2.91 -0.46 -0.34; O 117: -2.56 1.55 -0.05; In 5: -0.28 -2.45 -2.17; O 137: 0.41 1.28 3.02; O 153: 0.08 3.31 0.95; O 73: 1.41 -1.37 -2.83; O 72: -1.09 -1.61 2.91; O 157: 3.13 -1.56 -0.55; O 143: 1.38 -2.91 1.55; Ga 43: -1.02 0.20 3.46; O 83: 2.83 2.21 0.45; O 104: 2.40 1.22 -2.62; Zn 63: 2.36 2.73 -1.29; Ga 24: -2.01 0.00 -3.44", "about_this_form": ["The film doesn't go back once this defect is undone, so its changes include a lasting rearrangement."], "O": "atom 124", "is": "a hydroxyl's O", "neighbours_(and_how_many_O_each_metal_has)": "Zn at 2.02 Å (4 O), Ga at 2.16 Å (5 O), In at 2.32 Å (6 O); H at 0.991 Å", "from_the_defect_Å": 0.99, "in_the_perfect_film": "Ga at 2.00 Å (5 O), Zn at 2.00 Å (4 O), Zn at 2.06 Å (4 O), In at 2.36 Å (6 O)", "moved_from_there_Å": 0.36, "initial-state_shift_in_r²SCAN_eV": 0.67, "of_which_the_change_from_the_perfect_film_eV": 0.69, "absorption_in_the_perfect_film": {"cross-section_in_Mb_at_every_0.5_eV_from_528_eV": {"r²SCAN, whole hole": "0.00 0.00 0.00 0.00 0.00 0.01 0.04 0.11 0.23 0.51 0.97 1.24 1.28 1.21 0.96 0.66 0.53 0.59 0.67 0.60 0.51 0.56 0.64 0.61 0.56 0.55 0.53 0.48 0.45 0.44 0.39 0.38 0.39 0.34 0.30 0.32 0.34 0.33 0.33 0.35 0.37", "r²SCAN, half a hole": "0.00 0.00 0.00 0.00 0.01 0.04 0.08 0.15 0.26 0.51 0.84 1.06 1.27 1.44 1.17 0.78 0.71 0.88 0.85 0.67 0.66 0.75 0.76 0.69 0.66 0.68 0.69 0.66 0.61 0.50 0.47 0.50 0.45 0.39 0.38 0.39 0.38 0.37 0.38 0.39 0.42", "LAK, whole hole": "0.00 0.00 0.00 0.00 0.00 0.01 0.04 0.12 0.26 0.59 1.08 1.31 1.24 1.08 0.84 0.61 0.52 0.56 0.65 0.58 0.49 0.55 0.62 0.57 0.52 0.52 0.51 0.47 0.42 0.41 0.39 0.38 0.38 0.33 0.30 0.31 0.33 0.32 0.33 0.35 0.37"}, "peaks_in_eV_(and_Mb)": {"r²SCAN, whole hole": "533.9 (1.28), 537.0 (0.67), 539.1 (0.65)", "r²SCAN, half a hole": "534.5 (1.44), 536.7 (0.91), 538.8 (0.77)", "LAK, whole hole": "533.5 (1.31), 537.0 (0.65), 539.0 (0.62)"}, "edge_eV": {"r²SCAN, whole hole": 532.04, "r²SCAN, half a hole": 531.98, "LAK, whole hole": 531.96}, "mean_energy_eV": {"r²SCAN, whole hole": 538.31, "r²SCAN, half a hole": 538.51, "LAK, whole hole": 538.24}}, "absorption_with_the_defect": {"cross-section_in_Mb_at_every_0.5_eV_from_528_eV": {"r²SCAN, whole hole": "0.00 0.00 0.00 0.00 0.00 0.00 0.00 0.00 0.01 0.04 0.10 0.20 0.42 0.78 1.05 1.12 1.07 0.87 0.70 0.65 0.75 1.09 1.51 1.50 1.08 0.76 0.61 0.57 0.52 0.45 0.40 0.38 0.35 0.33 0.31 0.27 0.24 0.23 0.24 0.27 0.28", "r²SCAN, half a hole": "0.00 0.00 0.00 0.00 0.00 0.00 0.00 0.01 0.03 0.06 0.11 0.20 0.38 0.61 0.81 0.99 1.06 0.85 0.62 0.60 0.71 0.77 0.91 1.23 1.46 1.43 1.28 1.12 0.92 0.74 0.61 0.51 0.45 0.44 0.41 0.34 0.30 0.29 0.30 0.31 0.32", "LAK, whole hole": "0.00 0.00 0.00 0.00 0.00 0.00 0.00 0.00 0.01 0.04 0.09 0.20 0.41 0.78 1.09 1.14 1.03 0.84 0.70 0.65 0.73 1.06 1.47 1.47 1.05 0.75 0.59 0.53 0.51 0.46 0.40 0.37 0.36 0.33 0.31 0.28 0.23 0.22 0.23 0.25 0.27"}, "peaks_in_eV_(and_Mb)": {"r²SCAN, whole hole": "535.6 (1.12), 539.2 (1.58)", "r²SCAN, half a hole": "535.9 (1.07), 540.1 (1.48)", "LAK, whole hole": "535.3 (1.14), 539.2 (1.55)"}, "edge_eV": {"r²SCAN, whole hole": 533.65, "r²SCAN, half a hole": 533.68, "LAK, whole hole": 533.67}, "mean_energy_eV": {"r²SCAN, whole hole": 539.17, "r²SCAN, half a hole": 539.84, "LAK, whole hole": 539.16}}, "change_from_the_perfect_film_eV": {"edge": {"r²SCAN, whole hole": 1.61, "r²SCAN, half a hole": 1.7, "LAK, whole hole": 1.7}, "mean energy": {"r²SCAN, whole hole": 0.86, "r²SCAN, half a hole": 1.33, "LAK, whole hole": 0.91}}, "run_times": ["r²SCAN ground state, with core levels and field gradients, in VASP, 2 runs (168 to 169 atoms): 425 to 847 s each on 16 vCPUs (AMD EPYC, Intel Xeon).", "r²SCAN single point with a core hole, and its absorption at that density, in VASP, 2 runs (168 to 169 atoms): 2,136 to 3,122 s each on 16 vCPUs (AMD EPYC).", "r²SCAN single point with half a core hole, and its absorption at that density, in VASP, 2 runs (168 to 169 atoms): 2,438 to 2,978 s each on 16 vCPUs (AMD EPYC).", "LAK single point with a core hole, and its absorption at that density, in VASP, 2 runs (168 to 169 atoms): 1,996 to 3,237 s each on 16 vCPUs (AMD EPYC).", "LAK ground state, with core levels and field gradients, in VASP, 2 runs (168 to 169 atoms): 712 to 971 s each on 16 vCPUs (AMD EPYC)."]}